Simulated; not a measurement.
{"film": "amorphous SrTiO₃", "guest": "Zn", "charge": "+2", "method": "Plane-wave PAW DFT in our DFT code, at Γ, in fixed periodic cells with one added atom of the guest. Many starts were proposed by a learned potential, and r²SCAN found every structure here, with a cutoff of 330 eV, coarse grids and a held total spin. Energies are single points at those structures, with a free spin and the program's search for lower electronic states, in r²SCAN, r²SCAN+rVV10 and PBEsol at 570 eV, and in HSE06 and DD-PBE0 at 510 eV. (The cutoffs are smooth, and the program's warnings quote their upper ends, 10% higher.) Another method may prefer another site, spin or path than r²SCAN's. DD-PBE0 is PBE0 with 1/ε∞ of exact exchange, here 0.26. A full shell with a wide gap was tested for a magnetic state only in r²SCAN. There is no spin–orbit coupling, and no thermal or zero-point term. A cell's highest filled and lowest empty Kohn–Sham levels are given where they lie at the guest, shifted for its images, which can put them outside the gap.", "cells": "The film is modelled by 6 periodic cells, with no surface, which were chosen from 8 for a low energy and a wide gap. First the learned potential PET-MAD-S 1.6 quenched them from the melt at a median rate of about 60 K/ps, with springs to keep hot anions from pairing. r²SCAN, in an earlier build of our DFT code, then aged each by keeping whichever of over 100 local disturbances lowered it, and r²SCAN+rVV10 relaxed it to zero stress. This record uses 2 of them.", "check_against_measurements": "This film and charge haven't been checked. In the method's main check, which it missed, singly charged ions' barriers in SiO₂ and As₂Se₃ were about a quarter too low. Six looser comparisons were from 56% too low to 31% too high, and four disputed or doubtful measurements were missed by factors of 2 to 9.", "known_errors": "Cells' barriers scatter by a median 21% of their mean. A missed chain leaves a barrier too high, and a missed site too low. Searched twice as hard from another seed, 11 barriers under 2.8 eV moved by a mean of 7% (37% at worst). Higher ones are usually too high: 11 moved by a mean of 12% (39% at worst), mostly downwards. The RPA, at r²SCAN's structures, differed from 113 full shells' barriers by a mean of 4%, and VASP's r²SCAN from 14 barriers by 1%. In cells four times as large, 9 barriers at charge +1 moved by a mean of 1.4%, and 3 other saddles weren't found again. Real films have rarer and deeper traps, and other defects, than a few small cells do.", "film_alone": {"atoms_in_a_cell": {"O": 63, "Sr": 21, "Ti": 21}, "density_g_per_cm3": 4.22, "r²SCAN_permittivity_at_Γ_as_a_median_of_three_cells": {"static": 15.32, "optical": 3.8}, "gap_at_Γ_eV": {"r²SCAN": 3.57, "r²SCAN+rVV10": 3.56, "PBEsol": 3.17, "HSE06": 4.8, "DD-PBE0": 5.67}}, "definitions": "A cell's barrier is the highest top on the lowest chain of hops found that takes the guest from its lowest site to a site at least 10 Å away, and counts from the lowest site. The search, in r²SCAN, pulled the guest from the low sites in many directions, ran elastic bands between some of them, converged the saddles that mattered, and relaxed to both sides of each. The other methods were run only at the first site and r²SCAN's one or two highest tops, so they can miss their own highest. It's that atom's own barrier, with no field and no other defect. The charge is the whole cell's, and the barrier has no correction for its images. The film's strain energy is that of its atoms as they stand, with the guest taken away, over the untouched film. Its lasting change compares the last site with the first, each emptied and relaxed. Two of the film's atoms count as bonded up to 0.33 Å over their covalent radii's sum, unless both are Si, Ge, B or P and they share two or more N, O or C neighbours. A bond is listed as broken or made only if their distance also changes by over 0.5 Å, and a metal's contacts with metals, Si or Ge aren't listed.", "this_charge's_mean_energy_over_the_stablest_at_mid-gap_eV": {"r²SCAN": 0.0, "HSE06": 0.0}, "mean_barrier_eV": {"r²SCAN": 1.81, "r²SCAN+rVV10": 1.81, "PBEsol": 1.77, "HSE06": 1.8, "DD-PBE0": 1.81}, "methods_spread_percent_of_r²SCAN's": 2, "methods_agree_on_the_cells'_order": true, "rates": {"about": "log₁₀ of the rate a second of such a move, from each method's mean barrier, with an assumed prefactor of 10¹³ a second, no field, and the film and the charge unchanged. An error of 0.2 eV is 1.5 powers of ten at 400 °C.", "100 °C": {"r²SCAN": -11.4, "r²SCAN+rVV10": -11.4, "PBEsol": -10.9, "HSE06": -11.3, "DD-PBE0": -11.4, "r²SCAN's_slowest_and_fastest_cells": [-12.8, -10.0]}, "400 °C": {"r²SCAN": -0.6, "r²SCAN+rVV10": -0.6, "PBEsol": -0.3, "HSE06": -0.5, "DD-PBE0": -0.6, "r²SCAN's_slowest_and_fastest_cells": [-1.3, 0.2]}}, "by_cell": {"cell 1": {"search": "8 paths that a learned potential proposed, 270 pulls and 8 bands met 137 sites and 41 converged saddles, in 11,542 force calls, of which the last 3,638 gained little or nothing.", "barrier_eV": {"r²SCAN": 1.91, "r²SCAN+rVV10": 1.92, "PBEsol": 1.97, "HSE06": 1.88, "DD-PBE0": 1.9}, "r²SCAN": {"lowest_site": {"film's_bonds_changed": {"broken": {"Sr–O": 1}, "made": {"Sr–O": 1}}, "neighbours_Å": "O 1.91, O 1.92, O 2.02, O 2.04", "guest's_Bader_charge_e": 1.24, "cell's_moment_μB": 0, "film's_strain_energy_eV": 2.83, "atoms_within_3.6_Å_of_the_guest_xyz": "O 1.16 -0.91 1.22; O 0.42 1.49 -1.13; O -0.63 -1.39 -1.34; O -1.21 0.40 1.59; Ti 0.12 -0.53 2.75; Sr -1.88 2.26 0.24; Ti -2.10 -0.54 -2.10; Sr 1.03 -0.43 -2.95; Sr 1.52 -2.89 -0.19; O -3.08 0.48 -1.00; Ti 2.06 2.53 -0.69; O 1.68 2.82 1.00"}, "highest_top": {"distance_from_the_lowest_site_Å": 6.4, "film's_bonds_changed_since_then": {"broken": {"Sr–O": 11, "Ti–O": 2}, "made": {"Sr–O": 11}}, "neighbours_Å": "O 1.91, O 1.92, O 1.97", "guest's_Bader_charge_e": 1.33, "cell's_moment_μB": 0, "film's_strain_energy_eV": 4.9, "atoms_within_3.6_Å_of_the_guest_xyz": "O 0.29 1.49 -1.17; O 0.31 -0.26 1.87; O -1.46 -1.30 -0.25; O 2.35 -1.82 -0.07; Ti 1.38 0.91 2.85; Ti 0.53 1.27 -3.04; Sr -1.49 -1.86 2.44; O 2.07 2.17 1.76; O 1.89 -0.06 -2.94; O -1.96 2.84 0.79; Ti -3.29 -1.34 -0.22"}, "hops": [{"top_eV": 1.73, "neighbours_at_the_top_Å": "O 1.84, O 1.93, O 1.99, Sr 2.89", "next_site_eV": 0.9, "neighbours_there_Å": "O 1.93, O 1.97, O 2.00, O 2.08", "guest_moves_Å": 3.3, "film's_largest_move_Å": 1.7, "lesser_sites_passed": 1}, {"top_eV": 1.84, "neighbours_at_the_top_Å": "O 1.84, O 1.91, O 2.01", "next_site_eV": 0.88, "neighbours_there_Å": "O 1.90, O 1.96, O 2.10, O 2.14", "guest_moves_Å": 6.1, "film's_largest_move_Å": 2.5, "lesser_sites_passed": 8}, {"top_eV": 1.91, "neighbours_at_the_top_Å": "O 1.91, O 1.92, O 1.97", "next_site_eV": 0.68, "neighbours_there_Å": "O 1.94, O 1.96, O 2.01, O 2.03, Sr 3.04", "guest_moves_Å": 3.9, "film's_largest_move_Å": 2.2, "lesser_sites_passed": 3}, {"top_eV": 1.29, "neighbours_at_the_top_Å": "O 1.83, O 1.84, O 2.44, Sr 3.08", "next_site_eV": 0.73, "neighbours_there_Å": "O 1.86, O 1.87, O 2.00, Ti 3.31", "guest_moves_Å": 2.0, "film's_largest_move_Å": 1.7, "lesser_sites_passed": 2}, {"top_eV": 1.36, "top_is": "the highest point of a pull or a band, as no saddle converged", "neighbours_at_the_top_Å": "O 1.82, O 1.84, O 2.03, Sr 2.90", "next_site_eV": 0.46, "neighbours_there_Å": "O 1.92, O 1.92, O 2.07, O 2.15", "guest_moves_Å": 2.1, "film's_largest_move_Å": 0.8}, {"top_eV": 1.83, "neighbours_at_the_top_Å": "O 1.81, O 2.00, O 2.01, O 2.41, Sr 3.02", "next_site_eV": 1.64, "neighbours_there_Å": "O 1.89, O 2.03, O 2.04, O 2.16, O 2.32, Sr 2.82", "guest_moves_Å": 2.6, "film's_largest_move_Å": 1.9, "lesser_sites_passed": 1}], "film's_bonds_changed_at_the_end": {"broken": {"Sr–O": 2, "Ti–O": 1}, "made": {"Sr–O": 1}}, "lasting_change_in_the_film_eV": 0.0}}, "cell 2": {"search": "232 pulls and 12 bands met 66 sites and 16 converged saddles, in 6,550 force calls, of which the last 3,717 gained little or nothing.", "barrier_eV": {"r²SCAN": 1.7, "r²SCAN+rVV10": 1.71, "PBEsol": 1.57, "HSE06": 1.72, "DD-PBE0": 1.72}, "r²SCAN": {"lowest_site": {"film's_bonds_changed": "none", "neighbours_Å": "O 1.98, O 2.01, O 2.01, O 2.05, O 2.23", "guest's_Bader_charge_e": 1.31, "cell's_moment_μB": 0, "film's_strain_energy_eV": 2.26, "atoms_within_3.6_Å_of_the_guest_xyz": "O 0.37 -1.49 -1.24; O -1.40 -1.06 0.99; O 1.42 -0.50 1.34; O 0.50 1.17 -1.61; O -0.67 1.33 1.66; Ti 0.00 -0.79 2.57; Ti 0.97 -0.42 -2.61; Ti -2.42 0.49 1.68; Sr -0.56 3.18 0.05; O -3.02 1.33 0.10; Sr 3.48 -0.15 -0.15"}, "highest_top": {"distance_from_the_lowest_site_Å": 9.6, "film's_bonds_changed_since_then": {"broken": {"Sr–O": 3}, "made": {"Sr–O": 2}}, "neighbours_Å": "O 1.85, O 1.87, O 1.96, Sr 2.80, Sr 3.00", "guest's_Bader_charge_e": 1.23, "cell's_moment_μB": 0, "film's_strain_energy_eV": 3.09, "atoms_within_3.6_Å_of_the_guest_xyz": "O 1.49 -0.84 0.68; O -0.88 1.53 0.62; O -1.70 -0.80 -0.57; O 0.52 -0.25 -2.47; Ti -2.52 0.56 0.89; O -1.54 -0.64 2.20; Sr 0.54 -2.48 -1.18; Sr 1.52 1.72 1.94; Sr -1.67 1.23 -2.19; O 2.70 1.31 -0.38; Ti 3.10 -0.54 -0.19"}, "hops": [{"top_eV": 1.02, "neighbours_at_the_top_Å": "O 1.79, O 1.80, O 2.35", "next_site_eV": 0.53, "neighbours_there_Å": "O 1.89, O 1.99, O 2.06, O 2.07", "guest_moves_Å": 2.7, "film's_largest_move_Å": 1.2, "lesser_sites_passed": 1}, {"top_eV": 1.56, "neighbours_at_the_top_Å": "O 1.88, O 1.88, O 1.97, Sr 2.78", "next_site_eV": 0.08, "neighbours_there_Å": "O 1.95, O 1.98, O 1.99, O 2.03", "guest_moves_Å": 3.8, "film's_largest_move_Å": 0.9, "lesser_sites_passed": 2}, {"top_eV": 1.62, "neighbours_at_the_top_Å": "O 1.86, O 1.96, O 2.06, O 2.15", "next_site_eV": 1.15, "neighbours_there_Å": "O 1.88, O 1.92, O 1.98, O 2.12, Sr 2.95, Sr 3.39", "guest_moves_Å": 3.5, "film's_largest_move_Å": 1.3, "lesser_sites_passed": 2}, {"top_eV": 1.7, "neighbours_at_the_top_Å": "O 1.85, O 1.87, O 1.96, Sr 2.80, Sr 3.00", "next_site_eV": 0.84, "neighbours_there_Å": "O 1.84, O 1.90, O 2.01, O 2.05, Sr 2.97, Sr 3.39", "guest_moves_Å": 2.9, "film's_largest_move_Å": 1.5, "lesser_sites_passed": 1}], "film's_bonds_changed_at_the_end": {"broken": {"Sr–O": 3}, "made": {"Sr–O": 3}}, "lasting_change_in_the_film_eV": 0.0}}}, "run_times": ["further relaxations at one charge, in r²SCAN at the searches' cutoff, in our DFT code, 2 runs (106 atoms): 1,122 to 1,497 s each on 8 vCPUs (AMD EPYC).", "a stretch of the search for hops, in r²SCAN at the searches' cutoff, in our DFT code, 7 runs (106 atoms): 425 to 8,446 s each on 16 vCPUs (AMD EPYC, AMD EPYC 9755, Intel Xeon, Intel Xeon 6975P-C).", "searches for saddles and their ends with a learned potential, and not DFT, 2 runs (106 atoms): 481 to 599 s each on one shared H100.", "saddles from proposed paths, in r²SCAN at the searches' cutoff, in our DFT code (106 atoms): 3,057 s on 8 vCPUs (AMD EPYC).", "bands that could complete a lower chain, in r²SCAN at the searches' cutoff, in our DFT code, 2 runs (106 atoms): 17 to 26 s each on one H100.", "single points in r²SCAN, with the search for lower states, in our DFT code, 7 runs (105 to 106 atoms): 76 to 487 s each on 8 vCPUs (AMD EPYC, AMD EPYC 9755, Intel Xeon).", "single points in r²SCAN, then r²SCAN+rVV10, then PBEsol, with the search for lower states, in our DFT code, 6 runs (106 atoms): 137 to 389 s each on 8 vCPUs (AMD EPYC 9755, Intel Xeon).", "single points in HSE06, then DD-PBE0, with the search for lower states, in our DFT code, 6 runs (106 atoms): 16 to 30 s each on one H100.", "relaxations of the film with the guest taken out, in r²SCAN at the searches' cutoff, in our DFT code, 2 runs (105 atoms): 230 to 277 s each on 4 vCPUs (AMD EPYC 9755)."]}